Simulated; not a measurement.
{"formula": "ZrAuGa", "space_group": "P-6m2", "property": "surface energy and work function", "of": {"face": "(0 0 0 1)", "termination": "half a plane of Zr, with Au at 1.44 Å beneath it as cut"}, "method": {"name": "r²SCAN on a slab", "program": "dft", "known_error": "In our r²SCAN tests, work functions were 0.2 eV too low on average and up to 0.7 (37 faces of 16 crystals), and five elements' mean surface energies within 21% of measurement; compounds' are untested."}, "notes": ["The surface stress is rough: in our test on one face of a metal, it went from 0.8 to 1.9 N/m with the mesh and the thickness.", "The cut leaves half of one plane on each side, and a face that ends in a whole plane can have very different values.", "The cut breaks 18.4 Zr–Au (2.89 Å), 18.4 Zr–Ga (3.18 Å), 6.1 Au–Au (2.88 Å) and 6.1 Zr–Zr (3.40 Å) bonds per nm², for the two new faces together.", "The slab is bare and stoichiometric. A learned potential (PET-OMat) chose its cut and starting positions, from which r²SCAN relaxed it. A reconstruction may have been missed, and no other thickness was tried.", "The values leave out spin–orbit coupling."], "caution": "The crystal's structure or ground state is in some doubt; see the notes after the results.", "structure": {"cell": {"a": 4.344, "c": 6.795}, "sites": [["Zr", "1a", 0, 0, 0], ["Zr", "1b", 0, 0, 0.5], ["Au", "2h", "1/3", "2/3", 0.2119], ["Ga", "2i", "2/3", "1/3", 0.2888]], "relaxed_in": "r²SCAN", "starting_structure": "a calculated one from the Materials Project", "slab": {"atoms": 24, "thickness_A": 13.6, "surface_cell": {"a": 4.34, "b": 7.52, "gamma": 90.0}}}, "values": {"surface_energy_J_per_m2": 1.69, "work_function_eV": 2.9, "tensile_surface_stress_averaged_over_directions_N_per_m": -2.3, "outer_atoms_move_out_from_slab_middle_A": {"Zr": -0.53}}, "ground_state": {"method": "r²SCAN", "program": "dft", "energy_above_hull_meV_per_atom": 0, "magnetic_order": "none"}, "notes_on_the_results": {"notes": ["Another cut of this face gives 1.67 J/m², as the mean of its two sides.", "The remaining notes are on the crystal's structure and ground state.", "Learned potentials relaxed some other structures of this formula and put them higher, and DFT didn't calculate them, so one may still be lower."]}, "run_times": {"this_property": ["The learned potential PET-OMat, first guess at the structure, which DFT may not use (6 atoms): 15 s on 4 vCPUs (AMD EPYC).", "The learned potential PET-OMat, screening and relaxations of candidate slabs, 4 runs (at most 112 atoms): from 26 s (1 face) to 3.8 min (12 faces) on 16 vCPUs, summing to 6.2 min.", "r²SCAN relaxation in a fixed cell (12 atoms, 81 k-points, cell with vacuum, 5 steps): 25 s on 4 vCPUs (AMD EPYC 9R45).", "r²SCAN relaxation in a fixed cell, 5 runs (cell with vacuum): from 50 s (24 atoms, 54 k-points, 5 steps) to 6.1 min (60 atoms, 25 k-points, 7 steps) on 16 vCPUs (AMD EPYC), summing to 13 min.", "r²SCAN single point, 4 runs: from 17 s (6 atoms, 1,690 k-points) to 2.5 min (6 atoms, 1,820 k-points) on 4 vCPUs, summing to 5.1 min.", "r²SCAN single point, 8 runs: from 41 s (12 atoms, 1,040 k-points) to 4.5 min (60 atoms, 49 k-points, cell with vacuum) on 16 vCPUs (AMD EPYC), summing to 13 min.", "Together these used 9.0 vCPU-hours.", "These runs were for 6 cuts of its faces together."]}}